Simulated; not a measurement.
{"formula": "Ag2FeF5", "space_group": "Immm", "property": "orbital make-up of the electronic states", "method": {"name": "r²SCAN+U (U = 2.5 eV on Fe), with Löwdin's projections of the states", "program": "our DFT code", "known_error": "In our tests on eleven compounds of Cr to Ni, VASP's U, which acts on other orbitals than our DFT code's, gave the d states 1 to 9 points more of the valence edge, in one made the lowest empty state another band's, and moved the d states' centre up by up to 0.4 eV and the anion's p down by up to 0.6 in the five where those were compared, while another choice of orbitals often changes a share by 10 to 60% of itself."}, "notes": ["Our DFT code projects the states on free atoms' orbitals, made orthogonal by Löwdin's method, and our own script averages over energy, so counts and shares are approximate.", "A shell's centre is the mean energy of the middle 80% of its filled states, over all its element's atoms, and its marks are the means around their 10% and 90% points. Its count includes its share of the bonds, so a formally empty shell has one too.", "What a shell has below the lowest energy that is counted, as in the 2s bands of N, O and F, is left out, so its count can be short.", "Energies are from the valence-band top, and states are counted down to −12 eV. A shell may have gaps between its marks, so its centre is a mean and needn't be a level. Weight in a distant band can pull a mark far out, and the centre too.", "The U lowers the filled states of the shell that it acts on and raises the empty ones, so these figures depend on its size.", "The shares of the highest filled and the lowest empty state are means over any states that are degenerate with them. Those within 0.3 eV can differ, since a flatter band nearby can outweigh that state.", "The rest of the states lies in shells that aren't named, such as most elements' outer s, or in no orbital, as between the atoms. At the lowest empty state it is so large that the named shells are a poor description. Most metals' empty p shells aren't projected on, so their neighbours' counts and shares take in part of that weight.", "The remaining notes are on the crystal's structure and ground state.", "In our tests on five chlorides and bromides, the gap in r²SCAN with a U was up to 1.5 eV too narrow. We have tested no fluoride, whose gap may be several eV too narrow.", "r²SCAN+U can choose the wrong magnetic order, or give one to a crystal that really has none."], "values": {"filled_shells": {"Ag 4d": {"electrons_per_atom": 9.9, "centre_eV": -1.09, "lower_mark_eV": -2.7, "upper_mark_eV": -0.4}, "Fe 3d": {"electrons_per_atom": 5.5, "centre_eV": -6.76, "lower_mark_eV": -8.2, "upper_mark_eV": -3.0}, "F 2p": {"electrons_per_atom": 5.7, "centre_eV": -4.22, "lower_mark_eV": -6.1, "upper_mark_eV": -2.4}}, "shares_within_0.3_eV_of_the_valence_band_top_percent": {"Ag 4d": 77, "F 2p": 21, "Fe 3d": 1, "the rest": 1}, "shares_within_0.3_eV_of_the_conduction_band_bottom_percent": {"Fe 3d": 90, "F 2p": 7, "Ag 4d": 1, "the rest": 3}, "shares_of_the_highest_filled_state_percent": {"Ag 4d": 75, "F 2p": 24}, "shares_of_the_lowest_empty_state_percent": {"Fe 3d": 10, "Ag 4d": 5, "F 2p": 2, "the rest": 84}}, "structure": {"cell": {"a": 3.91, "b": 5.593, "c": 10.06}, "sites": [["Ag", "4i", 0, 0, 0.3527], ["Fe", "2a", 0, 0, 0], ["F", "2b", 0, 0.5, 0.5], ["F", "8l", 0, 0.2433, 0.1355]], "relaxed_in": "r²SCAN+U (U = 2.5 eV on Fe)", "starting_structure": "a calculated one from the Alexandria database"}, "ground_state": {"method": "r²SCAN+U", "program": "our DFT code", "energy_above_hull_meV_per_atom": 0, "magnetic_order": "antiferromagnetic"}, "notes_on_the_results": {"notes": ["The remaining notes are on the crystal's structure and ground state.", "The crystal's relaxation began in space group C2/c with 16 atoms in the primitive cell, and ended within 0.03 Å of the higher symmetry of space group Immm."]}, "run_times": {"this_property": ["Our DFT code, r²SCAN+U single point with density of states (32 atoms, 60 k-points, 480-point k-mesh for the density of states, spin-polarised): 5.8 min on 16 vCPUs (AMD EPYC)."]}}